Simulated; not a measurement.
{"formula": "BaCuSeF", "space_group": "P4/nmm", "property": "relaxed structure and ground state", "method": {"name": "PBEsol", "program": "dft", "in_general": "The crystal is relaxed with density functional theory in a plane-wave PAW code, using PBEsol, a GGA functional, with spin. DFT starts from a learned potential's guess (PET-MAD or PET-OMat) where that lies near the starting structure, and from the starting structure too where the guess goes far. A few collinear magnetic orders are tried wherever a moment survives, and the relaxation keeps the starting symmetry unless such an order lowers it. All this is at 0 K, for perfectly ordered crystals, without zero-point energy, spin–orbit coupling, a Hubbard U or long-range dispersion forces."}, "structure": {"origin_choice": 2, "cell": {"a": 4.166, "c": 9.047}, "sites": [["Ba", "2c", 0.25, 0.25, 0.3274], ["Cu", "2a", 0.75, 0.25, 0], ["Se", "2c", 0.25, 0.25, 0.8474], ["F", "2b", 0.75, 0.25, 0.5]], "relaxed_in": "PBEsol", "starting_structure": "a calculated one from the Materials Project", "before_relaxation": {"space_group": "P4/nmm", "origin_choice": 2, "cell": {"a": 4.264, "c": 9.247}, "sites": [["Ba", "2c", 0.25, 0.25, 0.3276], ["Cu", "2a", 0.75, 0.25, 0], ["Se", "2c", 0.25, 0.25, 0.8488], ["F", "2b", 0.75, 0.25, 0.5]]}}, "values": {"volume_Å3_per_atom": 19.62, "density_g_per_cm3": 6.32, "formation_energy_eV_per_atom": -2.051, "band_gap_eV": 1.33, "least_direct_gap_eV": 1.33, "magnetic_order": "none"}, "notes_on_the_results": {"notes": ["Relaxed BaCuSeF: space group P4/nmm, 8 atoms in the primitive cell, 19.62 Å³ per atom, 6.32 g/cm³", "Neighbours: Ba has 4 F at 2.60 Å and 4 Se at 3.34 Å [BaF₄Se₄ square antiprism]. Cu has 4 Se at 2.50 Å and 4 Cu at 2.95 Å [CuSe₄ tetrahedron]. Se has 4 Cu at 2.50 Å and 4 Ba at 3.34 Å. F has 4 Ba at 2.60 Å. The shortest Ba–Cu distance is 3.62 Å.", "Formation energy: −2.051 eV per atom, from bcc Ba (space group Im-3m), fcc Cu (space group Fm-3m), trigonal Se (space group P3_121) and F₂ molecules.", "Magnetism: no moments survive from a start with parallel spins.", "Band gap (PBEsol): 1.33 eV, direct, at Γ."]}, "run_times": {"this_calculation": ["PBEsol single point, 2 runs (8 atoms): 10 s (256 k-points) and 15 s (64 k-points, spin-polarised) on 4 vCPUs (AMD EPYC).", "PBEsol relaxation (8 atoms, 64 k-points, 6 steps): 11 s on 4 vCPUs (AMD EPYC).", "PBEsol single point with band energies, 6 runs (8 atoms, 64 k-points): from 4 s (bands at 4 k-points) to 6 s (bands at 55 k-points) on 4 vCPUs (AMD EPYC), summing to 26 s.", "Together these used 4.1 vCPU-minutes."]}}